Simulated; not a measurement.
{"material": "amorphous SiO₂/largely crystalline HfO₂ with an oxide layer of 50% Rb and 50% Ta", "family": "dipole layers between amorphous silica and largely crystalline hafnia", "design": {"dopant": "Rb", "codopant": "Ta", "share": 50}, "added_cations_1e14_per_cm2": {"Rb": 3.63, "Ta": 3.63}, "method": "Learned potentials made this structure. NEP89 quenched the two films, and PET-MAD relaxed them, and then, with every mass set to 25 u, melted the middle of the stack at 5000 K, held it at 3200 K for 4.5 ps, cooled it to 1400 K in 9 ps and then to 100 K, and relaxed it. r²SCAN at 500 eV (PAW, Γ point, dipole correction) then relaxed it for up to 12 steps, towards 0.12 eV/Å. Atoms tagged 0 stayed where the potentials put them, and those tagged 2 moved as one body. The undoped stacks' and crystalline oxides' values were calculated beforehand in the DFT code, with the same PAW files. A threshold shift is the vacuum step of a blank, which is the same stack with a layer of HfO₂, less this stack's.", "check_against_measurements": "This method missed its check: for six elements, differences between mean shifts were 0.32 V off, where 0.25 was allowed and predicting no change gives 0.44. That supports a large change's direction, and not its size. The other quantities are unchecked. No measured shift was compared for Rb.", "limits": "There is no silicon channel, gate metal or fixed charge, and the layer was put at the interface by hand. The potentials have no explicit long-range electrostatics. PET-MAD's energies favour large dipoles more than r²SCAN's do, so it probably exaggerates differences between layers. The slab's free faces can set its gap. The melt's height is fixed by an assumed volume for each oxide, which the added thickness mostly repeats.", "note": "This is one small glass. Its step scatters from glass to glass by 0.6 to 1.2 V, depending on the layer, so only the mean of many is a prediction. A state's shares are as the DFT code divides it among the atoms, and another division would give other shares.", "zero_of_the_shifts": "The blank only adds HfO₂ to HfO₂, which should shift nothing, yet its vacuum step lies 0.26 ± 0.05 V from that of the stack with no layer, for an unknown cause. So the zero of these shifts is unsure by about that much, and those from the blank were mostly more negative than the measured ones.", "threshold_shift_of_all_cells_V": {"mean": -1.18, "standard_error": 0.084, "cells": 128, "mean_from_the_stack_with_no_layer": -0.916}, "r2SCAN": {"vacuum_step_hafnia_less_silica_eV": -1.769, "slab_gap_eV": 2.916, "highest_filled_state_shares": {"O": 0.94, "Si": 0.06, "Hf": 0.0, "Rb": 0.0, "Ta": 0.0}, "lowest_empty_state_shares": {"O": 0.37, "Si": 0.0, "Hf": 0.14, "Rb": 0.0, "Ta": 0.48}, "threshold_shift_V": 0.249, "largest_force_left_eV_per_angstrom": 0.118, "dopants": {"Rb": {"effective_coordination_number": 6.82, "oxygen_bond_angstrom": 3.042, "share_of_its_oxygens_on_Si": 0.71, "share_of_its_oxygens_on_Hf": 0.32}, "Ta": {"effective_coordination_number": 5.33, "oxygen_bond_angstrom": 1.954, "share_of_its_oxygens_on_Si": 0.38, "share_of_its_oxygens_on_Hf": 0.67}}, "Si_O_Si_bridges": 43, "oxygens_on_one_Si": 11, "O_O_bonds": 0}, "structure_from_the_learned_potentials": {"cell_angstrom": [10.5, 10.5, 30.0], "elements": "O Si O Si O O O Si O O Si Si O O Si Si O Si O Si O O O O O O Si O O Si Si O Si O O O O O O O O O Si O Si Si Si Si O O O O O O O O Si Si O O O O Si Si O O Si O O O O Si O O Hf O Hf O O O O O O O Hf Hf O Hf O O O O O O O O O O O Hf O Hf O O O Hf Hf O Hf O Hf O O O O Hf O O O O O Hf Hf Hf O Hf O Hf O O O O O Hf Hf O Hf Hf Hf O Hf O Hf O Rb O O Ta O O O O Rb Ta O O O O O Rb Rb Ta O Ta", "tags": "10011010111001110001011000111001110010000001100101111000100010110011111012112111111111122212211122222221211122212221212122211111222121122221112211111111111111111111", "positions_angstrom": [[2.876, 2.65, 14.775], [8.084, 5.656, 6.796], [2.458, 1.23, 7.993], [2.778, 3.57, 11.445], [4.235, 6.26, 10.132], [4.621, 7.228, 5.701], [2.58, 3.546, 9.876], [8.967, 0.831, 7.381], [4.128, 7.517, 12.396], [6.139, 8.421, 10.868], [3.899, 1.496, 15.316], [7.81, 8.662, 6.998], [7.625, 8.585, 8.631], [8.072, 6.199, 10.822], [3.287, 6.509, 11.408], [6.792, 9.394, 9.756], [8.011, 5.58, 8.425], [2.859, 3.557, 5.963], [8.404, 7.239, 6.469], [7.355, 5.392, 12.033], [5.014, 1.647, 7.439], [6.534, 6.601, 12.823], [2.595, 0.25, 18.703], [6.356, 9.006, 6.366], [0.539, 3.223, 8.161], [4.599, 8.04, 8.165], [5.705, 2.658, 11.432], [9.808, 4.41, 10.608], [8.536, 4.717, 12.936], [5.016, 5.669, 6.116], [3.93, 6.607, 8.591], [5.824, 9.22, 13.383], [1.237, 7.407, 9.413], [2.992, 5.078, 12.102], [9.648, 1.973, 6.432], [4.716, 5.544, 7.693], [0.298, 3.846, 14.202], [10.43, 6.488, 9.149], [6.643, 5.344, 6.031], [5.637, 10.237, 8.955], [2.336, 6.854, 8.349], [2.965, 3.714, 7.575], [6.07, 1.26, 8.586], [9.209, 1.925, 12.05], [5.74, 7.975, 12.362], [10.417, 3.417, 6.642], [4.815, 8.59, 6.635], [8.733, 0.32, 11.712], [9.85, 0.458, 8.675], [1.721, 8.806, 17.352], [6.311, 1.514, 12.393], [1.387, 3.055, 12.075], [1.892, 7.191, 10.926], [3.967, 4.629, 5.368], [7.546, 1.38, 7.939], [0.984, 8.976, 9.24], [6.415, 0.349, 13.607], [3.644, 0.997, 6.85], [3.87, 9.921, 6.42], [9.304, 4.615, 6.412], [4.11, 2.719, 11.806], [1.226, 3.705, 5.66], [9.115, 5.643, 9.686], [2.894, 9.983, 17.275], [8.76, 9.914, 6.593], [3.258, 1.998, 5.604], [0.42, 10.462, 9.781], [4.72, 0.737, 14.167], [5.913, 2.252, 9.875], [6.351, 4.157, 11.653], [8.012, 10.298, 13.035], [2.073, 2.758, 8.527], [8.091, 3.009, 17.031], [3.133, 9.049, 22.81], [6.824, 1.5, 16.845], [7.706, 10.348, 17.547], [1.381, 7.935, 23.095], [1.333, 7.773, 21.047], [1.409, 2.485, 20.841], [3.199, 3.074, 19.048], [8.388, 7.555, 20.964], [8.382, 5.08, 20.432], [4.901, 2.221, 21.032], [10.024, 2.717, 19.118], [1.266, 3.906, 19.167], [3.038, 6.408, 20.521], [4.4, 9.379, 17.346], [10.132, 0.022, 24.198], [8.38, 4.12, 24.624], [4.879, 4.119, 24.631], [10.413, 7.914, 19.207], [8.383, 1.314, 24.573], [1.384, 9.374, 24.622], [3.079, 8.277, 19.495], [4.874, 1.972, 16.534], [10.323, 5.448, 18.534], [10.131, 9.05, 22.809], [8.38, 9.372, 24.624], [4.881, 6.562, 24.574], [3.133, 5.269, 24.2], [10.128, 1.272, 22.613], [3.133, 0.019, 24.201], [1.378, 6.564, 24.567], [6.526, 4.886, 18.686], [1.377, 1.315, 24.57], [10.018, 1.191, 20.464], [8.072, 3.529, 19.023], [8.289, 2.388, 20.936], [6.632, 0.02, 24.2], [3.134, 3.8, 22.809], [8.38, 2.684, 23.098], [8.31, 10.378, 20.325], [6.627, 3.801, 22.811], [3.133, 1.273, 22.618], [4.882, 9.371, 24.627], [0.494, 6.996, 17.338], [6.626, 6.523, 22.618], [4.755, 6.786, 18.183], [6.629, 9.051, 22.808], [1.278, 5.197, 20.79], [10.131, 6.522, 22.614], [8.38, 7.935, 23.098], [6.63, 5.269, 24.202], [10.017, 6.329, 20.538], [2.52, 5.593, 18.672], [8.617, 9.054, 18.653], [6.876, 7.953, 18.998], [3.173, 1.489, 20.371], [1.384, 4.122, 24.624], [3.133, 6.523, 22.616], [4.885, 1.314, 24.576], [3.574, 4.694, 16.363], [8.383, 6.561, 24.568], [4.391, 4.736, 18.261], [6.635, 6.249, 20.376], [10.132, 3.798, 22.809], [4.881, 7.933, 23.099], [1.383, 2.684, 23.097], [10.132, 5.27, 24.197], [9.314, 7.866, 16.974], [6.589, 0.986, 20.57], [5.023, 7.663, 20.878], [4.88, 2.683, 23.101], [6.63, 1.275, 22.616], [10.228, 1.007, 16.03], [1.396, 0.0, 20.941], [6.643, 2.09, 18.922], [1.856, 4.142, 15.555], [7.692, 0.039, 10.475], [5.099, 10.274, 19.922], [10.377, 10.354, 18.877], [4.661, 5.214, 20.38], [8.533, 5.317, 15.553], [1.37, 9.219, 19.621], [10.093, 10.087, 11.204], [1.439, 1.1, 10.152], [1.163, 3.407, 17.042], [2.768, 0.396, 15.96], [1.193, 5.998, 15.763], [2.885, 10.482, 12.112], [4.132, 7.296, 15.375], [5.009, 8.507, 18.997], [7.075, 0.907, 14.999], [10.07, 3.552, 12.353]]}, "structure_after_r2SCAN": {"cell_angstrom": [10.5, 10.5, 30.0], "elements": "O Si O Si O O O Si O O Si Si O O Si Si O Si O Si O O O O O O Si O O Si Si O Si O O O O O O O O O Si O Si Si Si Si O O O O O O O O Si Si O O O O Si Si O O Si O O O O Si O O Hf O Hf O O O O O O O Hf Hf O Hf O O O O O O O O O O O Hf O Hf O O O Hf Hf O Hf O Hf O O O O Hf O O O O O Hf Hf Hf O Hf O Hf O O O O O Hf Hf O Hf Hf Hf O Hf O Hf O Rb O O Ta O O O O Rb Ta O O O O O Rb Rb Ta O Ta", "tags": "10011010111001110001011000111001110010000001100101111000100010110011111012112111111111122212211122222221211122212221212122211111222121122221112211111111111111111111", "positions_angstrom": [[2.423, 2.173, 14.65], [8.084, 5.656, 6.796], [2.458, 1.23, 7.993], [2.714, 3.58, 11.46], [4.214, 6.233, 10.126], [4.621, 7.228, 5.701], [2.562, 3.515, 9.884], [8.967, 0.831, 7.381], [4.08, 7.479, 12.384], [6.046, 8.353, 10.816], [3.464, 1.011, 15.125], [7.81, 8.662, 6.998], [7.625, 8.585, 8.631], [8.065, 6.227, 10.803], [3.251, 6.485, 11.39], [6.749, 9.338, 9.742], [8.011, 5.58, 8.425], [2.859, 3.557, 5.963], [8.404, 7.239, 6.469], [7.347, 5.36, 11.972], [5.014, 1.647, 7.439], [6.475, 6.51, 12.773], [1.994, -0.247, 18.48], [6.356, 9.006, 6.366], [0.539, 3.223, 8.161], [4.599, 8.04, 8.165], [5.637, 2.642, 11.417], [9.691, 4.348, 10.523], [8.511, 4.702, 12.899], [5.016, 5.669, 6.116], [3.93, 6.607, 8.591], [5.841, 9.104, 13.327], [1.228, 7.407, 9.402], [2.972, 5.08, 12.114], [9.648, 1.973, 6.432], [4.716, 5.544, 7.693], [-0.102, 3.334, 14.17], [10.43, 6.488, 9.149], [6.643, 5.344, 6.031], [5.637, 10.237, 8.955], [2.336, 6.854, 8.349], [2.965, 3.714, 7.575], [6.07, 1.26, 8.586], [9.066, 1.845, 11.881], [5.693, 7.879, 12.322], [10.417, 3.417, 6.642], [4.815, 8.59, 6.635], [8.662, 0.232, 11.686], [9.85, 0.458, 8.675], [1.142, 8.315, 17.14], [6.151, 1.415, 12.329], [1.293, 3.19, 12.086], [1.869, 7.18, 10.915], [3.967, 4.629, 5.368], [7.546, 1.38, 7.939], [0.984, 8.976, 9.24], [6.238, 0.238, 13.513], [3.644, 0.997, 6.85], [3.87, 9.921, 6.42], [9.304, 4.615, 6.412], [4.055, 2.749, 11.822], [1.226, 3.705, 5.66], [9.105, 5.639, 9.669], [2.329, 9.486, 17.056], [8.76, 9.914, 6.593], [3.258, 1.998, 5.604], [0.374, 10.435, 9.812], [4.429, 0.469, 13.96], [5.842, 2.241, 9.862], [6.354, 4.102, 11.626], [7.957, 10.285, 13.042], [2.073, 2.758, 8.527], [7.537, 2.605, 16.975], [2.529, 8.503, 22.647], [6.296, 1.074, 16.775], [7.076, 9.828, 17.337], [0.777, 7.388, 22.933], [0.726, 7.26, 20.868], [0.829, 1.941, 20.682], [2.64, 2.553, 18.924], [7.807, 7.046, 20.812], [7.807, 4.587, 20.322], [4.308, 1.695, 20.882], [9.447, 2.218, 19.008], [0.698, 3.373, 19.033], [2.433, 5.899, 20.357], [3.818, 8.842, 17.187], [9.528, -0.524, 24.036], [7.776, 3.573, 24.462], [4.275, 3.572, 24.469], [9.828, 7.406, 19.012], [7.779, 0.767, 24.41], [0.779, 8.827, 24.459], [2.489, 7.761, 19.32], [4.352, 1.443, 16.426], [9.749, 4.932, 18.381], [9.526, 8.503, 22.646], [7.776, 8.825, 24.461], [4.277, 6.016, 24.412], [2.528, 4.723, 24.038], [9.524, 0.726, 22.451], [2.529, -0.528, 24.038], [0.774, 6.017, 24.404], [5.96, 4.413, 18.574], [0.773, 0.768, 24.408], [9.43, 0.658, 20.294], [7.516, 3.048, 18.942], [7.699, 1.851, 20.799], [6.027, -0.526, 24.038], [2.53, 3.253, 22.647], [7.775, 2.137, 22.936], [7.706, 9.866, 20.117], [6.023, 3.254, 22.648], [2.529, 0.726, 22.456], [4.278, 8.824, 24.465], [-0.098, 6.476, 17.162], [6.022, 5.977, 22.456], [4.199, 6.276, 18.038], [6.025, 8.505, 22.646], [0.682, 4.676, 20.644], [9.527, 5.975, 22.451], [7.776, 7.388, 22.935], [6.026, 4.722, 24.04], [9.444, 5.831, 20.371], [1.961, 5.066, 18.537], [8.031, 8.564, 18.428], [6.305, 7.475, 18.854], [2.607, 0.947, 20.192], [0.78, 3.575, 24.461], [2.528, 5.976, 22.454], [4.28, 0.767, 24.414], [3.134, 4.192, 16.257], [7.778, 6.014, 24.405], [3.854, 4.211, 18.175], [6.06, 5.764, 20.235], [9.528, 3.251, 22.646], [4.277, 7.386, 22.937], [0.779, 2.137, 22.934], [9.528, 4.723, 24.035], [8.714, 7.324, 16.78], [5.985, 0.461, 20.414], [4.428, 7.168, 20.718], [4.276, 2.136, 22.938], [6.026, 0.728, 22.454], [9.651, 0.604, 15.414], [0.808, -0.532, 20.751], [6.06, 1.622, 18.812], [1.414, 3.627, 15.495], [7.607, -0.018, 10.479], [4.468, 9.794, 19.744], [9.776, 9.849, 18.692], [4.075, 4.722, 20.254], [7.581, 4.928, 15.516], [0.781, 8.711, 19.408], [10.008, 9.986, 11.182], [1.386, 1.062, 10.22], [0.688, 2.858, 16.946], [2.348, -0.157, 15.692], [0.743, 5.486, 15.663], [3.459, 10.341, 11.256], [3.454, 6.797, 15.196], [4.425, 7.992, 18.829], [6.783, 0.838, 14.904], [9.922, 3.436, 12.276]]}, "run_times": ["melt and quench of 2 cells with the learned potential PET-MAD, 64 runs (164 atoms): 2,657 to 6,683 s each on 4 vCPUs (AMD EPYC, Intel Xeon).", "r²SCAN relaxation, 128 runs (164 atoms): 102 to 1,099 s each on 16 vCPUs (AMD EPYC, Intel Xeon).", "HSE06 single point, 4 runs (164 atoms): 450 to 1,037 s each on 16 vCPUs (AMD EPYC, Intel Xeon)."]}